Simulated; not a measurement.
{"formula": "SrMgPd2Ga4", "space_group": "R-3m", "property": "electric field gradients and quadrupole couplings", "method": {"name": "r²SCAN", "program": "our DFT code", "known_error": "In our tests on 74 crystals, 83 quadrupole couplings of various elements lay typically 10% from the measured ones, and within 25% four times in five, though small ones can be far off."}, "notes": ["The gradients are for atoms at rest. Vzz is the tensor's principal value of largest size. A coupling is the size of eQVzz/h, for the isotope's tabulated quadrupole moment Q (Stone, IAEA, INDC(NDS)-0833, 2021). A site's number counts its element's sites in the structure's order.", "The gradient at Pd is what is left of large parts that cancel. In our repeats of gradients over 0.3 × 10²¹ V/m² that passed our other checks, our DFT code's and VASP's sizes differed by over a quarter at 3 of 36 sites of Pd and 12 of 55 of Pt."], "caution": "Some of these results are doubtful; see the notes after them.", "structure": {"cell": {"a": 4.324, "c": 29.244}, "sites": [["Sr", "3a", 0, 0, 0], ["Mg", "3b", 0, 0, 0.5], ["Pd", "6c", 0, 0, 0.221], ["Ga", "6c", 0, 0, 0.1191], ["Ga", "6c", 0, 0, 0.4046]], "relaxed_in": "r²SCAN", "starting_structure": "a calculated one from the Alexandria database"}, "values": {"sites": {"Sr": {"Vzz_1e21_V_per_m2": 0.92, "asymmetry": 0.0, "isotope": "87Sr", "quadrupole_coupling_size_MHz": 6.77, "highest_NQR_line_MHz": 1.13}, "Mg": {"Vzz_1e21_V_per_m2": -0.39, "asymmetry": 0.0, "isotope": "25Mg", "quadrupole_coupling_size_MHz": 1.9, "highest_NQR_line_MHz": 0.569}, "Pd": {"Vzz_1e21_V_per_m2": 4.34, "asymmetry": 0.0, "isotope": "105Pd", "quadrupole_coupling_size_MHz": 69.3, "highest_NQR_line_MHz": 20.8}, "Ga1": {"Vzz_1e21_V_per_m2": 10.5, "asymmetry": 0.0, "Vzz_axis": "along c", "isotope": "69Ga", "quadrupole_coupling_size_MHz": 43.3, "highest_NQR_line_MHz": 21.7}, "Ga2": {"Vzz_1e21_V_per_m2": -2.81, "asymmetry": 0.0, "Vzz_axis": "along c (towards a neighbouring Mg)", "isotope": "69Ga", "quadrupole_coupling_size_MHz": 11.6, "highest_NQR_line_MHz": 5.81}}}, "ground_state": {"method": "r²SCAN", "program": "our DFT code", "energy_above_hull_meV_per_atom": 104, "magnetic_order": "none"}, "notes_on_the_results": {"notes": ["At Ga2, a coarser mesh of k-points changes the gradient by 5%.", "By Löwdin's projections, Ga1's p orbital along the axis of Vzz holds 0.73 electrons, and the two across it 0.88 each on average; Ga2's p orbital along the axis of Vzz holds 0.85 electrons, and the two across it 0.69 each on average. These counts move charge from anions to cations, so they compare only between sites with like neighbours, and to about 0.03 electron. In our tests an imbalance of under 0.2 electron followed the gradient poorly.", "At Sr, Mg and Pd, a coarser mesh of k-points may change the gradient by up to a quarter, or by 0.04 × 10²¹ V/m² where it is small."]}, "run_times": {"this_property": ["Our DFT code, r²SCAN single point with electric field gradients, 2 runs (8 atoms): 10 s (1,350 k-points) and 21 s (2,700 k-points) on 16 vCPUs (Intel Xeon).", "Our DFT code, r²SCAN single point (8 atoms, 722 k-points): 31 s on 4 vCPUs (Intel Xeon).", "Together these used 10 vCPU-minutes."]}}